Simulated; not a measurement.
{"formula": "Mg2Ag5Sn", "space_group": "I4/mmm", "property": "Mössbauer parameters", "of": {"nucleus": "119Sn"}, "method": {"name": "r²SCAN", "program": "dft", "known_error": "In our tests its isomer shifts missed 27 measured ones by 0.12 mm/s on average, and its splittings were typically a quarter off, and too large for tin(II)."}, "notes": ["The parameters are for atoms at rest. Velocities are for the γ ray of 23.87 keV. The splitting has the sign of eQVzz, for the excited level's tabulated quadrupole moment Q of −132 mb (Stone, IAEA, INDC(NDS)-0833, 2021).", "The isomer shift is against CaSnO₃ or SnO₂, from the density at the nucleus by a straight line that is fitted to the measured shifts of 27 sites. How well it ranks similar crystals hasn't been tested.", "Spin–orbit coupling is left out, which can move the gradients at and beside Sn. In our tests it moved some heavy elements' by next to nothing, and Bi's in Bi₂Se₃ by over half.", "The remaining notes are on the crystal's structure and ground state.", "r²SCAN puts grey tin, the reference for Sn, about 0.1 eV per atom too far below white tin, the metal (against the real difference in Mehl et al., arXiv:2010.07168). So a metal's formation energy can be about 0.1 eV too high for each Sn atom, as our fit to measured intermetallics also finds, with a wide scatter. That changes its energy above the hull only where elemental Sn is a competing phase."], "caution": "The crystal's structure or ground state is in some doubt; see the notes after the results.", "structure": {"cell": {"a": 6.114, "c": 7.897}, "sites": [["Mg", "4c", 0, 0.5, 0], ["Ag", "2a", 0, 0, 0], ["Ag", "8f", 0.25, 0.25, 0.25], ["Sn", "2b", 0, 0, 0.5]], "relaxed_in": "r²SCAN", "starting_structure": "a calculated one from the Alexandria database"}, "values": {"sites": {"Sn": {"isomer_shift_mm_per_s": 2.08, "quadrupole_splitting_mm_per_s": -0.52, "Vzz_1e21_V_per_m2": 6.22, "asymmetry": 0, "Vzz_axis": "along c"}}}, "ground_state": {"method": "r²SCAN", "program": "dft", "energy_above_hull_meV_per_atom": 45, "magnetic_order": "none"}, "notes_on_the_results": {"notes": ["By Löwdin's projections, Sn's valence shell holds 1.71 s and 3.54 p electrons, of which the p orbital along the axis of Vzz holds 1.09 electrons, and the two across it 1.22 each on average. These counts move charge from anions to cations, so they compare only between sites with like neighbours, and to about 0.03 electron. In our tests an imbalance of under 0.2 electron followed the gradient poorly. In a few test crystals an s electron was worth about +3.6 mm/s of shift, and a p electron −0.4.", "The remaining notes are on the crystal's structure and ground state.", "Another structure of this formula, one from Alexandria in space group Pbam, lies 20 meV per atom below the crystal."]}, "run_times": {"this_property": ["r²SCAN single point with electric field gradients (8 atoms, 14×14×14 k-mesh): 11 s on 16 vCPUs (Intel Xeon).", "r²SCAN single point with electric field gradients (8 atoms, 11×11×11 k-mesh): 35 s on 4 vCPUs (Intel Xeon).", "r²SCAN single point (8 atoms, 576 k-points): 31 s on 4 vCPUs (Intel Xeon).", "Together these used 7.3 vCPU-minutes."]}}